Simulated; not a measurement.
{"formula": "Ca10Si6F", "space_group": "I-42m", "property": "magnetic ground state among collinear orders", "method": {"name": "r²SCAN", "program": "dft", "known_error": "On metals with no moment on V to Ni or in an f shell in our tests, it told rightly whether a magnet has a net moment or is an antiferromagnet in 4 of 7, gave moments to 7 of 18 that have no magnetic order, and made weak magnets' moments several times too large. Its competing phases and elements may have used any of our builds. Put on one zero, their energies agreed within 0.13 meV per atom in nine of ten, but about one magnetic run in fifty ended in another state."}, "notes": ["The moments are spins alone, and a site's is that within a sphere whose radius is about 0.4 of its atom's shortest bond.", "A label such as Ca1 counts that element's sites, in the structure's order."], "caution": "Some of these results are doubtful; see the notes after them.", "structure": {"cell": {"a": 7.63, "c": 14.673}, "sites": [["Ca", "4d", 0, 0.5, 0.25], ["Ca", "8i", 0.1676, 0.1676, 0.101], ["Ca", "8i", 0.18, 0.18, 0.3904], ["Si", "4c", 0, 0.5, 0], ["Si", "8i", 0.1117, 0.1117, 0.7473], ["F", "2a", 0, 0, 0]], "relaxed_in": "r²SCAN", "starting_structure": "a calculated one from the Materials Project"}, "values": {"magnetic_order": "ferromagnetic", "kind_of_order_is_decided_in_this_method": false, "net_moment_μB_per_formula_unit": 0.97, "magnetisation_T": 0.026, "site_moments_μB": {"Ca1": 0.04, "Si1": 0.03, "Si2": 0.05}, "spin_polarisation_at_fermi_level_percent": -72, "list_of_orders": [{"order": "parallel spins", "energy_meV_per_magnetic_atom": 0}, {"order": "no moments", "energy_meV_per_magnetic_atom": 3.4}]}, "ground_state": {"method": "r²SCAN", "program": "dft", "energy_above_hull_meV_per_atom": 6}, "notes_on_the_results": {"notes": ["By their coarse meshes of k-points, the list's energies can be several meV off.", "The polarisation is averaged over about 0.1 eV, and is negative since it favours the minority spin.", "The magnetic order is undecided, since the lowest states are too close to rank with confidence. One of them has no moments, and the values are for another. DFT often gives a metal weak moments that the real one lacks, so this one's may not be real.", "This is the lowest state found from seven collinear starts. The list's distances and energies, per magnetic atom, are from rougher runs with fewer k-points, on the structure relaxed from parallel spins. With the two compared states relaxed and with the full k-points, the best other state lies 2.3 meV per magnetic atom higher. The atoms that count as magnetic here are 1/5 of the Ca and all of the Si."]}}